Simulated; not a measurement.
{"formula": "AgC3N2H6S", "space_group": "P-1", "property": "Bader charges", "method": {"name": "r²SCAN+rVV10, with Bader's analysis of the density", "program": "our DFT code", "known_error": "In our tests on over 100 crystals, our DFT code's and VASP's mean charges of an element differed by 0.01 e in the median, and by about 0.3 e at most, in perchlorates, where our DFT code's match a calculation with all the electrons."}, "notes": ["Sites are numbered by element in the order of the structure's list, and are given only where an element's atoms differ by 0.05 e or more.", "A Bader charge is not an oxidation state: in a salt it's usually smaller, and in an alloy it also counts how the atoms share the space.", "Our own script averages the atoms' charges, and gives any maximum of the density on a bond between two like atoms of a non-metal or metalloid to those atoms.", "The remaining notes are on the crystal's structure and ground state.", "r²SCAN+rVV10 puts Cu's and Ag's filled d levels too high, so such a compound's gap is typically 0.6 to 1.1 eV too narrow, and can close."], "structure": {"cell": {"a": 5.909, "b": 6.994, "c": 7.371, "alpha": 73.72, "beta": 70.31, "gamma": 81.85}, "sites": [["Ag", "2i", 0.0287, 0.1491, 0.1051], ["C", "2i", 0.3915, 0.7541, 0.1337], ["C", "2i", 0.4621, 0.0629, 0.4116], ["C", "2i", 0.4997, 0.7169, 0.6337], ["N", "2i", 0.2424, 0.6766, 0.6912], ["N", "2i", 0.3988, 0.2592, 0.9345], ["H", "2i", 0.1904, 0.7002, 0.5679], ["H", "2i", 0.2215, 0.5295, 0.7613], ["H", "2i", 0.2708, 0.0466, 0.4383], ["H", "2i", 0.3956, 0.3421, 0.4953], ["H", "2i", 0.4381, 0.9907, 0.7216], ["H", "2i", 0.4358, 0.3632, 0.242], ["S", "2i", 0.0977, 0.7668, 0.2354]], "relaxed_in": "r²SCAN+rVV10", "starting_structure": "a measured one from the Crystallography Open Database"}, "values": {"mean_charges_e": {"Ag": 0.55, "C": 0.3, "N": -1.24, "H": 0.14, "S": 0.16}, "charges_of_unlike_sites_e": {"C1": 0.57, "C2": 0.01, "C3": 0.34, "N1": -1.11, "N2": -1.38, "H1": 0.4, "H2": 0.41, "H3": 0.0, "H4": 0.0, "H5": 0.01, "H6": 0.05}, "mean_basin_volumes_Å3": {"Ag": 21.3, "C": 8.6, "N": 15.8, "H": 5.3, "S": 26.5}}, "ground_state": {"method": "r²SCAN+rVV10", "program": "our DFT code", "energy_above_hull_meV_per_atom": 168, "magnetic_order": "none"}, "notes_on_the_results": {"notes": ["The remaining notes are on the crystal's structure and ground state.", "Its volume ends 6% smaller than in the measured structure from which it began. The calculation leaves out thermal and zero-point expansion."]}, "run_times": {"this_property": ["Our DFT code, r²SCAN+rVV10 single point with Bader charges (26 atoms, 175 k-points): 20 s on 16 vCPUs (AMD EPYC)."]}}